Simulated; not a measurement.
{"formula": "ScPuI4", "space_group": "P2/m", "property": "magnetic ordering temperature, exchange couplings and magnons", "method": {"name": "r²SCAN linear response, with a classical Monte Carlo", "program": "The DFT code and UppASD 6.0.2", "known_error": "Our tests had too few crystals with such spins to give its error, but a weak ferromagnet's temperature can be over ten times too high."}, "notes": ["These values belong to the calculated collinear order, which may well not be the real one, and another order would have others.", "The spins are turned slightly, with all the electrons free to relax, and the energy is mapped on E = −Σ J e·e over pairs of unit vectors, so a positive J favours parallel spins.", "The response is on a k-mesh of 216 points, with 132 empty bands and a smearing of 0.1 eV.", "The Curie–Weiss temperature is much rougher than an ordering temperature, and can have the wrong sign where couplings compete.", "The remaining notes are on the crystal's structure and ground state.", "A partly filled 5f shell has several states in r²SCAN, and a calculation can end in one that is up to 0.1 eV per atom above the lowest, with another gap and another ranking of the magnetic orders. In our tests, r²SCAN's volumes for metals with moments on plutonium ran from 6% too small to 10% too large.", "The ground state's moments on plutonium are the spins alone, without the orbital moments that spin–orbit coupling brings. The real moments on plutonium, and their order, may be quite different, and in many such metals they vanish.", "DFT can miss strong correlation in the 5f bands of plutonium, so the real states at the Fermi level may be quite different.", "Without a U, r²SCAN+rVV10 can turn an insulating oxide or halide with moments into a metal.", "r²SCAN+rVV10 can give a metal moments that are too large, or that the real one lacks, and can choose the wrong order."], "caution": "Some of these results are doubtful; see the notes after them.", "values": {"neel_temperature_K": null}, "structure": {"cell": {"a": 7.263, "b": 4.195, "c": 7.592, "beta": 107.51}, "sites": [["Sc", "1a", 0, 0, 0], ["Pu", "1e", 0.5, 0.5, 0], ["I", "2m", 0.2326, 0, 0.7338], ["I", "2n", 0.2301, 0.5, 0.2524]], "relaxed_in": "r²SCAN+rVV10", "starting_structure": "a calculated one from the Alexandria database"}, "ground_state": {"method": "r²SCAN+rVV10", "program": "dft", "energy_above_hull_meV_per_atom": 32, "magnetic_order": "antiferromagnetic", "kind_of_order_is_decided_in_this_method": false}, "notes_on_the_results": {"notes": ["Because of the f moments of Pu, none of the figures below is given as a value.", "An oxide or a halide without a gap is often a false metal, whose couplings can be far from the real crystal's.", "In this calculation it is a metal. Its spins are Sc 1.05 and Pu 5.93 μB, with what they induce around them. Spin–orbit coupling is left out, and the functional describes the f moments of Pu badly, so what follows may be far from the truth.", "The chief couplings in meV, each with the first atom's number of such neighbours and how their spins lie: Sc–Pu +32.7 (4 at 4.19 Å, parallel), −0.08 (4 at 9.69 Å, opposed); Sc–Sc +11.5 (2 at 4.19 Å, parallel); Pu–Pu +19.0 (2 at 4.19 Å, parallel), −6.2 (2 at 7.26 Å, parallel), +3.1 (4 at 8.39 Å, parallel), +2.2 (2 at 8.39 Å, parallel).", "All of one atom's couplings add up to: Sc +152, Pu +167 meV. In such a sum each counts as positive where it favours this order. The model fades them out between 7 and 14 Å, and each sum is of the faded ones, though the chief couplings are given whole. In the model, parallel spins lie 0.44 meV per spin above this order, with the structure held.", "In the model this order is stable against every small turn, so no spiral, canting or other order lies lower.", "In a classical Monte Carlo (UppASD) it orders at 298 K, against 616 K in mean field. In one direction its order has next to no stiffness, since its layers or chains are hardly coupled or since couplings cancel, and a lone layer or chain of such spins never quite orders. So the Monte Carlo's figure is only an estimate: the temperature at which the order spreads across the finite sample that was simulated, or across one of its layers. Whether and where the real crystal orders would depend on its anisotropy and on quantum fluctuations, which are left out. The Curie–Weiss temperature is +324 K.", "Magnons, by UppASD's linear spin-wave theory without anisotropy: their band is 341 meV wide, and a softer mode lies below the long waves, so no speed is given for them. The higher magnons would be broadened by the electrons' spin flips.", "The remaining notes are on the crystal's structure and ground state.", "The magnetic order is undecided, since the lowest states are too close to rank with confidence.", "Spin–orbit coupling takes the ground state's density of states at the Fermi level from 0.36 to 0.52 per eV per atom. So large a change may come from a sharp peak, and is then unreliable."]}, "run_times": {"this_property": ["r²SCAN single point (12 atoms, 40 k-points, spin-polarised, light settings): 80 s on 4 vCPUs (Intel Xeon).", "r²SCAN single point with exchange couplings (12 atoms, 216 k-points, spin-polarised): 45 min on 32 vCPUs (Intel Xeon).", "UppASD, classical Heisenberg Monte Carlo temperature scan with the model's ground state and spin waves (4 spins and 180 couplings per cell, supercells of some thousands of spins): 58 s on 16 vCPUs (AMD EPYC).", "Together these used 24 vCPU-hours."]}}